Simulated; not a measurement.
{"formula": "ZrAsSe", "space_group": "P4/nmm", "property": "electric field gradients and quadrupole couplings", "method": {"name": "r²SCAN", "program": "dft", "known_error": "In our tests on 74 crystals, 83 quadrupole couplings of various elements lay typically 10% from the measured ones, and within 25% four times in five, though small ones can be far off."}, "notes": ["The gradients are for atoms at rest. Vzz is the tensor's principal value of largest size. A coupling is the size of eQVzz/h, for the isotope's tabulated quadrupole moment Q (Stone, IAEA, INDC(NDS)-0833, 2021)."], "caution": "Some of these results are doubtful; see the notes after them.", "structure": {"origin_choice": 2, "cell": {"a": 3.85, "c": 8.039}, "sites": [["Zr", "2c", 0.25, 0.25, 0.2567], ["As", "2a", 0.75, 0.25, 0], ["Se", "2c", 0.25, 0.25, 0.6249]], "relaxed_in": "r²SCAN", "starting_structure": "a calculated one from the Alexandria database"}, "values": {"sites": {"Zr": {"Vzz_1e21_V_per_m2": -3.76, "asymmetry": 0.0, "isotope": "91Zr", "quadrupole_coupling_size_MHz": 16.0, "highest_NQR_line_MHz": 4.8}, "As": {"Vzz_1e21_V_per_m2": -17.4, "asymmetry": 0.0, "Vzz_axis": "along c", "isotope": "75As", "quadrupole_coupling_size_MHz": 131, "highest_NQR_line_MHz": 65.6}, "Se": {"Vzz_1e21_V_per_m2": -4.72, "asymmetry": 0.0}}}, "ground_state": {"method": "r²SCAN", "program": "dft", "energy_above_hull_meV_per_atom": 89, "magnetic_order": "none"}, "notes_on_the_results": {"notes": ["By Löwdin's projections, As's p orbital along the axis of Vzz holds 1.34 electrons, and the two across it 1.07 each on average. These counts move charge from anions to cations, so they compare only between sites with like neighbours, and to about 0.03 electron. In our tests such counts followed large changes of a gradient, but not always those of about 10%.", "At Zr and Se, a coarser mesh of k-points may change the gradient by up to a quarter, or by 0.04 × 10²¹ V/m² where it is small.", "The remaining notes are on the crystal's structure and ground state.", "The crystal lies 89 meV per atom above another structure of this formula, one from Alexandria in space group Immm."]}, "run_times": {"this_property": ["r²SCAN single point with electric field gradients (6 atoms, 3,150 k-points): 10 s on 16 vCPUs (Intel Xeon).", "r²SCAN single point with electric field gradients (6 atoms, 1,568 k-points): 32 s on 4 vCPUs (Intel Xeon).", "r²SCAN single point (6 atoms, 726 k-points): 28 s on 4 vCPUs (Intel Xeon).", "Together these used 6.7 vCPU-minutes."]}}